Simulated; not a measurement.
{"film": "Rh", "face": "Rh(111)", "precursor": "Rh(hfac)(CO)2", "co_reactants": ["N2H4"], "abbreviations": {"Hhfac": "hexafluoroacetylacetone (enol), C5H2O2F6", "hfac": "hexafluoroacetylacetonate, C5HO2F6"}, "about": "A calculated cycle of thermal atomic layer deposition (ALD), in growth on one face of the film itself, so it says nothing of nucleation on another material. Its values are calculated, and use a measurement only where they say so. The precursor and the process may never have been tried, and volatility wasn't calculated. * marks an adsorbed species, (g) a gas and (s) a solid. Formulas show which atoms are joined, and no multiple bonds.", "caveat": "In rev-vdW-DF2's tests of this slab with Cl, CO and an adatom, a finer k-mesh than the energies' moved an energy of adsorption by up to 0.01 eV (0.6%), a wider cell (where the site was the same) by 0.04 eV (2.1%), and more held layers by 0.06 eV (3.0%), where the percentages are of those energies' mean size. The clean slab has no moment in rev-vdW-DF2, but r²SCAN+rVV10 has a magnetic state that is 3 meV an atom lower, which isn't used.", "series": ["Thermal ALD on Rh(111) with N2H4, in which the metal's precursor changes", "Thermal ALD on Rh(111) from Rh(hfac)(CO)2, in which the co-reactant changes", "Thermal ALD from Rh(hfac)(CO)2 and N2H4, in which the film or its face changes"], "conditions": "Rh(hfac)(CO)2 at 10 Pa for 2 s, then N2H4 at 100 Pa for 10 s, each followed by 5 s in vacuum.", "method": {"slab": "The slab was cut from the crystal at rev-vdW-DF2's lattice (a = 3.811 Å), and is 6.6 Å thick, with its lowest 50% of atoms held.", "dft": "Plane-wave PAW DFT in our DFT code. Each adsorbed fragment and each step was calculated alone on a slab about 11 to 14 Å wide. Learned potentials proposed poses and paths, and rev-vdW-DF2 gave the structures and the adsorbates' harmonic vibrations. r²SCAN+rVV10, optB88-vdW and RPBE are single points on those. optB88-vdW is close kin to rev-vdW-DF2, so their agreement shows little. RPBE has no dispersion, and can leave a molecule unbound on those structures, which acts as a false barrier to its landing, so its kinetics means little for bulky precursors.", "network": "The steps were listed by rule: the loss of each ligand, the scissions of small fragments, chosen transfers of H and of ligands, and the ways to volatile products. A step outside that list may be faster. A metal complex or silane that any of our cycles doses is taken only in the pose in which it lands, even where a step makes it on the face. Some have a form that is lower by 0.2 to about 2 eV, so such a step can be far too slow. A larger ligand breaks down only by the one or two routes that a rough search with the learned potential PET-MAD found easiest, and takes H in one order. That choice matters: for one Ru precursor, adding other cycles' carbon fragments cut the growth 7 to 600 times, and the precursor's own deposition thousands of times.", "rates": "Harmonic transition-state theory, on the adsorbates' own modes less a saddle's lowest, with those under 50 cm⁻¹ raised to that, and ideal gases with their full entropy. There's no tunnelling, and equivalent paths count once. Diffusion and a molecule's landing in its adsorbed state are assumed to have no barrier. An atom joins or leaves a solid, with no barrier, as a bare adatom. On a flat face a lone one usually lies well above the solid, so the last ligand may leave more easily at a real step or island. A metal atom can also do so with one of the face's O, as at a kink, and in a further run with one halogen. Either can give etching, which may or may not be real. Where DFT's layers of a compound film's own elements, or of Al or Zn, gather into islands, atoms also pass straight between those and the solids, which can speed etching as well as growth, though a step's values are a lone adatom's. Other atoms first have to leave theirs.", "simulation": "Our own mean-field rate equations, with 15 sites a nm² and nothing fitted to measurements, ran from the clean face for up to 100 cycles. Residues can go on building up for thousands, so even a growth that isn't marked as still changing may later fall, or stop. By-products never return, one with a metal, Si or B but no C or H leaves no faster than its vapour pressure in that functional allows (where it isn't also a reactant, and the calculated solids and 100 Pa of O2 can make it up; RPBE's is often many powers of ten above the others', and can give false etching), and the face keeps its structure. In a cycle, residues stay on top and block the face, and a solid that their chemical potentials favour is only noted. The precursor was also run by itself, on the steps that all its cycles on this face share, and once more with its metal's carbides, nitrides, oxides and phosphides free to grow and one atomic layer of the film within reach. Any carbon of its own can also become graphite, with no barrier, in a third such run, and in no other. In those three its own O, and its N except on a nitride, are crowded as its other fragments are. No other solid has a surface of its own, so the model can miss the growth of an oxide that ends a real window. The cycles ended sooner only where they repeated exactly, or were very slow to integrate. Any others are marked as still changing if their deposit varied by over 5% plus 0.005 atoms a nm² in the last 30, unless they swing. A swing's mean can depend on the time steps. Bare foreign adatoms that are under 1e-20 a site name no solid, unless the face also holds islands of them, or bare carbon chains.", "crowding": "A fragment's binding weakens as in DFT's layers of it, or of one with the same two or more atoms other than H, and steeply beyond the densest, which a small cell can make too sharp for a large ligand. Any other, and NH3, is raised by the layer's spreading pressure times its van der Waals footprint, and if it's volatile by at most its binding. Any attraction in DFT's layers is left out, unless single atoms gather into islands. A gas with a calculated vapour pressure counts as volatile above 1e-4 Pa, a sharp switch that can itself start or stop the growth. Only this cycle's own layers lend their curves, so another cycle on this face may crowd the same fragment differently. A molecule that may lie on top of the layer takes almost no room, so one that evaporates slowly can pile up past a layer. A metal complex's saddle is raised as its reactants are, and any other by the mean of its two sides. There are no hydrogen bonds between unlike species, so NH3 and H2O are hindered too much. In 5678 of our rev-vdW-DF2 calculations of a fragment or a saddle in a layer of another, made after this rule was chosen, the mean rise was 0.52 eV, and 0.80 eV by this rule, whose mean error was 0.50 eV (77% of the rises' mean size). 40% of those layers were of O, CO, Cl or F, and 75% on pure metals. A full layer can jam, since a step's products need their whole size in it, which can give a false lack of growth. Growth can be very sensitive to those sizes: making one residue 7% smaller cut one cycle's a hundredfold, and giving fragments that differ only in H their own sizes, in place of one, moved some onsets by over 200 K, in several functionals alike. The model also assumes that H crowds only H, that bare metal atoms crowd only each other, that a co-reactant's own O, N, halogen, Si, B, Al or Zn species crowd only each other (but for O beside a halide or oxide precursor), and that all the rest crowd each other. In DFT's layers those groups do crowd each other. The assumption stands in for a real layer's defects and for reactions on top of it, so the groups' amounts can add up to more than a real face holds. One further run has a single group. Where a layer was calculated in two cells, and its lone fragment binds more strongly in the wider one than in the narrower, that gain is left out, as is any smaller repulsion."}, "checks_against_measurements": ["This model missed our pass mark against published processes (70% of each outcome right, and temperatures within 50 K, better than guessing their median and 75% in order). So did an earlier version, whose cases guided its changes. It ran at its own doses, on flat faces, and is fitted to no case, but wasn't built blind to any. Growth counted, self-limited or not, at any temperature that the paper tried, unless one foreign solid stayed favoured. The figures are rev-vdW-DF2's. Its new cases are too few for a pass. Of 6 processes that grew the metal, it grew it in 3, but all of those are just old cases with one more dose. In 6 that grew an oxide or a nitride, it grew no metal, but nothing else either. For 7 precursors, its temperatures of decomposition were a mean 219 K from the published ones (42% of the absolute temperature; +162 K with its sign), or 120 K (23%; +40 K) if their carbon can become graphite, against 85 K for guessing their median. Many of the published ones are only upper bounds, and one is disputed. On the old cases, which are no test of the changes, it grew the metal in 19 of the 24 that did (RPBE in 4, and rev-vdW-DF2 in 2 if every adsorbate crowds every other), and wrongly in 3 of the 11 that didn't. It was off by 78 K (16%; +58 K) in 18 lowest reported temperatures of growth, against 47 K for guessing, and by 267 K (50%; +255 K) in 8 of decomposition, or 126 K (24%; +37 K) with graphite, against 86 K. Temperatures outside 50 to 650 °C count as those ends, and without graphite 9 of the 15 precursors didn't decompose below 650 °C. Most of the processes that grew the metal burn the ligands of Ru, Rh or Ir, and none confirms the model's growth from a chloride, or of a silicide or an aluminide.", "Against the tabulated enthalpies of 26 whole reactions of 12 precursors (halides, carbonyls and RuO₄), for each molecule of precursor, the mean absolute error was 1.57 eV (47% of the mean size) in rev-vdW-DF2, 1.59 (47%) in r²SCAN+rVV10, 1.94 (57%) in optB88-vdW and 1.76 (52%) in RPBE. Every one was too far uphill in every method, so the methods' spread doesn't show this error. VASP repeated three of them in all but RPBE, and was a further 0.05 to 0.36 eV uphill (2% to 13% of the error). In rev-vdW-DF2, 93 differences between them of over 0.3 eV (5.1 on average) were 15% off, and 95% had the right sign. So rev-vdW-DF2 missed our pass mark (0.5 eV and 15%). For 3 that burn two precursors' ligands, the mean absolute error was 5.53 eV (8.9% of the mean size) in rev-vdW-DF2, 4.46 (7.1%) in r²SCAN+rVV10, 5.67 (9.1%) in optB88-vdW and 4.88 (7.8%) in RPBE. So rev-vdW-DF2 missed our pass mark (the same).", "Against 15 barriers of small molecules on Ru, Rh, Ir and NiAl, derived from measurements (three are those of functionals that match molecular beams, one of them RPBE), the mean absolute error was 0.41 eV (46% of the mean size) in rev-vdW-DF2, 0.50 (55%) in r²SCAN+rVV10, 0.35 (39%) in optB88-vdW and 0.16 (18%) in RPBE. On average rev-vdW-DF2 put the 7 from the gas 0.56 eV (77%) too low, the 5 splittings on the surface 0.29 eV (31%) too low and the 3 recombinations 0.28 eV (22%) too high. In rev-vdW-DF2, 29 differences between them of over 0.2 eV (0.87 on average) were 58% off, and 86% had the right sign. So rev-vdW-DF2 missed our pass mark (0.2 eV and 25%, with differences under 50% off and 85% right in sign). RPBE met it. Trends between faces are barely tested. No measured case had a halogen, a precursor or a large ligand, or was on Mo or a silicide.", "Against 9 binding energies of H, O and small molecules on Ru, Rh and Ir, derived from measurements, the mean absolute error was 0.33 eV (29% of the mean size) in rev-vdW-DF2, 0.49 (43%) in r²SCAN+rVV10, 0.33 (29%) in optB88-vdW and 0.29 (25%) in RPBE. In rev-vdW-DF2, all of them were too strong. RPBE's error is mostly that of NH₃ and two alkanes, which it binds too weakly or not at all. In rev-vdW-DF2, 7 differences between them of over 0.2 eV (0.61 on average) were 25% off, and 100% had the right sign. So rev-vdW-DF2 missed our pass mark (0.2 eV and 25%, with differences under 50% off and 85% right in sign). Trends between faces are barely tested. No measured case had a halogen, a precursor or a large ligand, or was on Mo or a compound."], "this_network": {"fragments": 69, "steps": {"with a saddle": 108, "with an estimated top": 1, "dropped, since a fragment of theirs falls apart by itself": 1}, "layers": 18}, "how_steps_are_given": "Each functional's list is the reaction energy and the barrier (electronic, in eV), and log10 of the rate constant per second at 200, 300 and 400 °C. All are for the bare face, and count from reactants that lie apart, so crowding changes them. A rate is the constant times each reactant's coverage, and a landing's is for one site at its dose's pressure. The bonds and the prefactor are rev-vdW-DF2's, and the prefactor goes with the electronic barrier at 300 °C. The lists of fastest steps rank only scissions, chosen transfers and desorption, and not additions or most other reverse steps, which may be faster.", "cycle": {"simulation": "rev-vdW-DF2's at 350 °C", "outcome": "self-limited growth", "its last cycle's balance for each Rh atom, to two figures, without traces but with side reactions, which an endless supply of gas can make huge": "Rh(hfac)(CO)2(g) + 180 N2H4(g) → Rh(s) + 0.77 CF3CHO(g) + 56 NHNH(g) + 2.2 HCN(g) + 3.2 CO(g) + 300 H2(g) + 120 N2(g) + 0.071 NH3(g) + 3.7 HF(g)", "route": "One closed route along that cycle's net flows, for one unit of Rh. Others run beside it, so its net reaction needn't be the balance.", "net": {"reaction": "Rh(hfac)(CO)2(g) + 5/4 N2H4(g) → Rh(s) + CF3CHO(g) + 2 HCN(g) + 3 CO(g) + 1/4 N2(g) + 3 HF(g)", "electronic energy, and free energy at 200, 300 and 400 °C with each gas at 1 bar, in eV": {"rev-vdW-DF2": [3.43, -2.42, -3.51, -4.6], "r²SCAN+rVV10": [4.08, -1.78, -2.87, -3.95], "optB88-vdW": [3.22, -2.63, -3.72, -4.81], "RPBE": [2.22, -3.63, -4.72, -5.81]}, "agreement": "The functionals agree on the sign at 300 °C, where they differ by up to 1.85 eV, or 50% of its mean size.", "by_other_methods": {"about": "Enthalpy at 298 K, partly from measurement. The gases and the solid's free atoms are in each method, in Gaussians, with rev-vdW-DF2's vibrations. The atoms condense by their elements' measured enthalpies of sublimation (CRC Handbook, 2000), and a compound forms from its elements in rev-vdW-DF2. It has no spin–orbit coupling, whose lowering of a heavy atom would put deposition further downhill. No rate or simulation uses it. Against the tabulated enthalpies of 12 reductions of gaseous halides and oxides by H₂, the mean absolute error was 0.46 eV (20% of the mean size) in ωB97M-V, 0.55 (23%) in ωB97M(2) and 0.35 (15%) in CCSD(T). So ωB97M-V missed our pass mark (0.5 eV and 15%). On the 26 reactions by which the slabs' methods were checked, the mean absolute error was 0.72 eV (21% of the mean size) in ωB97M-V, 0.85 (25%) in ωB97M(2) and 0.32 (9.4%) in CCSD(T). On the 3 that burn ligands, the mean absolute error was 1.68 eV (2.7% of the mean size) in ωB97M-V, 1.68 (2.7%) in ωB97M(2) and 0.32 (2.1%) in CCSD(T) (on the 1 that gave a value). No scored case had Rh or Ir.", "enthalpy_at_25_°C_eV": {"CCSD(T)": 0.8, "ωB97M-V": 1.08, "ωB97M(2)": 1.27}}}, "doses": [{"dose": "Rh(hfac)(CO)2", "sum": "Rh(hfac)(CO)2(g) → Rh(s) + CF3CHO(g) + 1/2 CF3* + 3 CO(g) + 3/2 CF*", "steps": [{"step": "Rh(hfac)(CO)2(g) → Rh(hfac)(CO)2*", "rev-vdW-DF2": [-3.38, 0.0, 3.6, 3.6, 3.5], "r²SCAN+rVV10": [-4.25, 0.0, 3.6, 3.6, 3.5], "optB88-vdW": [-3.41, 0.0, 3.6, 3.6, 3.5], "RPBE": [-0.41, 0.0, 1.5, 0.8, 0.3]}, {"step": "Rh(hfac)(CO)2* → Rh(hfac)(CO)* + CO*", "rev-vdW-DF2": [0.09, 0.4, 9.3, 10.0, 10.6], "r²SCAN+rVV10": [0.2, 0.44, 8.9, 9.7, 10.3], "optB88-vdW": [0.09, 0.38, 9.5, 10.2, 10.7], "RPBE": [-0.15, 0.27, 10.7, 11.2, 11.6], "bonds_at_the_saddle": "Rh–C 2.93 Å", "log10_prefactor": 13.5}, {"step": "Rh(hfac)(CO)* → Rh(CO)* + hfac*", "rev-vdW-DF2": [0.21, 5.8, 7.0, 7.9], "r²SCAN+rVV10": [0.14, 0.6, 6.5, 7.6, 8.3], "optB88-vdW": [0.28, 0.72, 5.1, 6.4, 7.4], "RPBE": [0.25, 0.81, 4.2, 5.7, 6.7], "bonds_at_the_saddle": "Rh–O 2.77 Å", "log10_prefactor": 12.8}, {"step": "hfac* → CHC(CF3)O* + CF3CO*", "rev-vdW-DF2": [-0.02, 0.72, 6.4, 7.7, 8.6], "r²SCAN+rVV10": [-0.02, 0.78, 5.7, 7.1, 8.1], "optB88-vdW": [0.06, 0.77, 5.8, 7.2, 8.2], "RPBE": [-0.26, 0.6, 7.7, 8.8, 9.5], "bonds_at_the_saddle": "C–C 1.93 Å", "log10_prefactor": 14.0}, {"step": "CHC(CF3)O* → CC(CF3)O* + H*", "rev-vdW-DF2": [-0.05, 0.52, 8.6, 9.4, 10.0], "r²SCAN+rVV10": [-0.11, 0.52, 8.7, 9.5, 10.0], "optB88-vdW": [0.02, 0.59, 7.9, 8.8, 9.5], "RPBE": [-0.01, 0.57, 8.1, 9.0, 9.6], "bonds_at_the_saddle": "C–H 1.61 Å", "log10_prefactor": 14.0}, {"step": "CC(CF3)O* → CF3CO* + C*", "rev-vdW-DF2": [-0.1, 0.69, 6.0, 7.2, 8.1], "r²SCAN+rVV10": [-0.23, 0.67, 6.2, 7.4, 8.2], "optB88-vdW": [-0.08, 0.71, 5.8, 7.0, 7.9], "RPBE": [0.02, 0.7, 5.9, 7.1, 8.0], "bonds_at_the_saddle": "C–C 2.03 Å", "log10_prefactor": 13.3}, {"step": "CF3CO* + H* → CF3CHO*", "rev-vdW-DF2": [0.45, 0.7, 4.9, 6.3, 7.2], "r²SCAN+rVV10": [0.49, 0.74, 4.5, 5.9, 6.9], "optB88-vdW": [0.36, 0.69, 5.0, 6.3, 7.3], "RPBE": [0.43, 0.67, 5.2, 6.5, 7.4], "bonds_at_the_saddle": "C–H 1.38 Å", "log10_prefactor": 12.4}, {"step": "CF3CHO* → CF3CHO(g)", "rev-vdW-DF2": [1.24, 1.24, 5.6, 7.7, 9.2], "r²SCAN+rVV10": [1.63, 1.63, 1.5, 4.4, 6.4], "optB88-vdW": [1.29, 1.29, 5.1, 7.4, 8.9], "RPBE": [0.15, 0.15, 13.0, 13.1, 13.1], "log10_prefactor": 18.7}, {"step": "CF3CO* → CF3* + CO*", "rev-vdW-DF2": [-0.88, 1.38, -0.8, 1.7, 3.5], "r²SCAN+rVV10": [-0.92, 1.41, -1.0, 1.5, 3.3], "optB88-vdW": [-0.89, 1.4, -0.9, 1.6, 3.4], "RPBE": [-0.99, 1.37, -0.7, 1.8, 3.6], "bonds_at_the_saddle": "C–C 2.02 Å", "log10_prefactor": 13.9}, {"step": "CF3* → CF2* + F*", "times": "1/2", "rev-vdW-DF2": [-0.09, 0.35, 9.2, 9.8, 10.3], "r²SCAN+rVV10": [-0.21, 0.34, 9.3, 9.9, 10.3], "optB88-vdW": [-0.09, 0.34, 9.3, 9.9, 10.4], "RPBE": [0.11, 0.45, 8.1, 8.9, 9.5], "bonds_at_the_saddle": "C–F 1.94 Å", "log10_prefactor": 12.9}, {"step": "Rh(CO)* → Rh* + CO*", "rev-vdW-DF2": [0.14, 0.35, 9.2, 9.9, 10.3], "r²SCAN+rVV10": [0.17, 0.31, 9.6, 10.2, 10.6], "optB88-vdW": [0.18, 0.34, 9.3, 9.9, 10.4], "RPBE": [0.25, 0.42, 8.5, 9.3, 9.8], "bonds_at_the_saddle": "Rh–C 2.54 Å", "log10_prefactor": 12.9}, {"step": "CF2* → CF* + F*", "times": "1/2", "rev-vdW-DF2": [-0.68, 0.38, 9.0, 9.7, 10.2], "r²SCAN+rVV10": [-0.83, 0.38, 9.0, 9.7, 10.2], "optB88-vdW": [-0.67, 0.36, 9.2, 9.8, 10.3], "RPBE": [-0.57, 0.43, 8.5, 9.2, 9.8], "bonds_at_the_saddle": "F–C 1.85 Å", "log10_prefactor": 13.0}, {"step": "CO* → CO(g)", "times": "3", "rev-vdW-DF2": [2.1, 2.1, -5.7, -1.9, 0.7], "r²SCAN+rVV10": [2.3, 2.3, -7.8, -3.7, -0.8], "optB88-vdW": [2.0, 2.0, -4.6, -1.0, 1.5], "RPBE": [1.58, 1.58, -0.2, 2.7, 4.6], "log10_prefactor": 16.6}, {"step": "C* + F* → CF*", "rev-vdW-DF2": [-0.44, 1.05, 1.6, 3.5, 4.9], "r²SCAN+rVV10": [-0.21, 1.28, -0.8, 1.5, 3.2], "optB88-vdW": [-0.41, 1.06, 1.5, 3.4, 4.8], "RPBE": [-0.61, 0.95, 2.6, 4.4, 5.6], "bonds_at_the_saddle": "C–F 1.92 Å", "log10_prefactor": 12.8}, {"step": "Rh* → Rh(s)", "reaction_energy_eV": {"rev-vdW-DF2": -1.55, "r²SCAN+rVV10": -1.62, "optB88-vdW": -1.47, "RPBE": -1.36}}]}, {"dose": "N2H4", "sum": "1/2 CF3* + 5/4 N2H4(g) + 3/2 CF* → 2 HCN(g) + 1/4 N2(g) + 3 HF(g)", "steps": [{"step": "CF3* → CF2* + F*", "times": "1/2", "values": "as above"}, {"step": "N2H4(g) → N2H4*", "times": "5/4", "rev-vdW-DF2": [-1.56, 0.0, 5.2, 5.1, 5.1], "r²SCAN+rVV10": [-1.76, 0.0, 5.2, 5.1, 5.1], "optB88-vdW": [-1.52, 0.0, 5.2, 5.1, 5.1], "RPBE": [-0.6, 0.0, 5.2, 5.1, 5.1]}, {"step": "N2H4* → NH2NH* + H*", "times": "1/4", "rev-vdW-DF2": [-0.4, 0.83, 5.9, 7.1, 8.0], "r²SCAN+rVV10": [-0.5, 0.88, 5.4, 6.7, 7.6], "optB88-vdW": [-0.35, 0.86, 5.7, 6.9, 7.8], "RPBE": [-0.28, 0.88, 5.5, 6.7, 7.6], "bonds_at_the_saddle": "N–H 1.57 Å", "log10_prefactor": 14.4}, {"step": "N2H4* → 2 NH2*", "rev-vdW-DF2": [-1.3, 0.39, 9.8, 10.4, 10.8], "r²SCAN+rVV10": [-1.44, 0.49, 8.8, 9.5, 10.1], "optB88-vdW": [-1.33, 0.33, 10.4, 10.9, 11.2], "RPBE": [-1.26, 0.33, 10.4, 10.9, 11.2], "bonds_at_the_saddle": "N–N 2.05 Å", "log10_prefactor": 13.8}, {"step": "CF2* → CF* + F*", "times": "1/2", "values": "as above"}, {"step": "NH2NH* → NHNH* + H*", "times": "1/4", "rev-vdW-DF2": [0.27, 1.06, 4.4, 6.0, 7.1], "r²SCAN+rVV10": [0.26, 1.15, 3.5, 5.2, 6.5], "optB88-vdW": [0.3, 1.1, 4.0, 5.7, 6.8], "RPBE": [0.29, 1.11, 3.9, 5.6, 6.7], "bonds_at_the_saddle": "N–H 1.54 Å", "log10_prefactor": 15.3}, {"step": "NHNH* → NHN* + H*", "times": "1/4", "rev-vdW-DF2": [-0.17, 0.86, 5.8, 7.1, 8.0], "r²SCAN+rVV10": [-0.21, 0.88, 5.5, 6.9, 7.8], "optB88-vdW": [-0.17, 0.89, 5.5, 6.8, 7.8], "RPBE": [-0.27, 0.89, 5.5, 6.8, 7.8], "bonds_at_the_saddle": "N–H 1.46 Å", "log10_prefactor": 14.6}, {"step": "NHN* → N2* + H*", "times": "1/4", "rev-vdW-DF2": [-1.06, 0.67, 7.1, 8.3, 9.2], "r²SCAN+rVV10": [-1.15, 0.78, 5.9, 7.4, 8.3], "optB88-vdW": [-1.07, 7.2, 8.4, 9.2], "RPBE": [-1.24, 0.5, 8.9, 9.8, 10.4], "bonds_at_the_saddle": "N–H 1.05 Å", "log10_prefactor": 14.2}, {"step": "CF* → C* + F*", "times": "2", "rev-vdW-DF2": [0.44, 1.49, -2.4, 0.3, 2.2], "r²SCAN+rVV10": [0.21, 1.49, -2.4, 0.3, 2.2], "optB88-vdW": [0.41, 1.47, -2.2, 0.5, 2.4], "RPBE": [0.61, 1.56, -3.2, -0.3, 1.7], "bonds_at_the_saddle": "C–F 1.92 Å", "log10_prefactor": 13.4}, {"step": "N2* → N2(g)", "times": "1/4", "rev-vdW-DF2": [0.64, 0.64, 9.1, 10.1, 10.8], "r²SCAN+rVV10": [0.76, 0.76, 7.8, 9.0, 9.9], "optB88-vdW": [0.63, 0.63, 9.2, 10.2, 10.9], "RPBE": [0.21, 0.21, 13.0, 13.1, 13.1], "log10_prefactor": 15.7}, {"step": "NH2* → NH* + H*", "times": "2", "rev-vdW-DF2": [-0.28, 0.91, 5.2, 6.6, 7.6], "r²SCAN+rVV10": [-0.34, 0.91, 5.1, 6.5, 7.6], "optB88-vdW": [-0.22, 0.98, 4.4, 6.0, 7.1], "RPBE": [-0.19, 1.01, 4.0, 5.7, 6.8], "bonds_at_the_saddle": "N–H 1.41 Å", "log10_prefactor": 14.6}, {"step": "NH* → H* + N*", "times": "2", "rev-vdW-DF2": [0.08, 1.17, 2.4, 4.3, 5.7], "r²SCAN+rVV10": [-0.01, 1.18, 2.2, 4.2, 5.6], "optB88-vdW": [0.15, 1.23, 1.8, 3.8, 5.3], "RPBE": [0.13, 1.2, 2.0, 4.0, 5.4], "bonds_at_the_saddle": "N–H 1.46 Å", "log10_prefactor": 14.6}, {"step": "C* + N* → CN*", "times": "2", "rev-vdW-DF2": [0.47, 1.88, -6.2, -2.8, -0.4], "r²SCAN+rVV10": [0.58, 2.05, -8.1, -4.3, -1.6], "optB88-vdW": [0.36, 1.87, -6.2, -2.8, -0.3], "RPBE": [0.3, 1.81, -5.5, -2.2, 0.2], "bonds_at_the_saddle": "C–N 1.84 Å", "log10_prefactor": 13.7}, {"step": "CN* + H* → HCN*", "times": "2", "rev-vdW-DF2": [-0.02, 0.82, 4.6, 6.1, 7.2], "r²SCAN+rVV10": [0.11, 0.87, 4.0, 5.6, 6.8], "optB88-vdW": [-0.05, 0.84, 4.4, 5.9, 7.0], "RPBE": [-0.04, 0.81, 4.6, 6.1, 7.2], "bonds_at_the_saddle": "C–H 1.44 Å", "log10_prefactor": 13.3}, {"step": "HCN* → HCN(g)", "times": "2", "rev-vdW-DF2": [1.53, 1.53, 0.9, 3.6, 5.5], "r²SCAN+rVV10": [1.79, 1.79, -1.9, 1.4, 3.6], "optB88-vdW": [1.42, 1.42, 2.1, 4.7, 6.4], "RPBE": [0.79, 0.79, 8.8, 10.2, 11.1], "log10_prefactor": 17.1}, {"step": "F* + H* → HF*", "times": "3", "rev-vdW-DF2": [0.21, 0.78, 6.0, 7.4, 8.3], "r²SCAN+rVV10": [0.47, 0.97, 3.9, 5.6, 6.9], "optB88-vdW": [0.2, 0.79, 5.9, 7.3, 8.3], "RPBE": [-0.13, 0.68, 7.0, 8.2, 9.0], "bonds_at_the_saddle": "F–H 1.39 Å", "log10_prefactor": 14.2}, {"step": "HF* → HF(g)", "times": "3", "rev-vdW-DF2": [0.19, 0.19, 11.6, 11.8, 12.0], "r²SCAN+rVV10": [0.25, 0.25, 11.0, 11.3, 11.5], "optB88-vdW": [0.21, 0.21, 11.4, 11.6, 11.8], "RPBE": [0.05, 0.05, 13.0, 13.0, 13.0], "log10_prefactor": 13.5}]}]}, "competing_reactions": {"fastest_steps_of_each_reactant_and_ligand": {"Rh(hfac)(CO)2*": [{"step": "Rh(hfac)(CO)2* → Rh(hfac)(CO)* + CO*", "values": "as above"}, {"step": "Rh(hfac)(CO)2* → Rh(CO)2* + hfac*", "rev-vdW-DF2": [0.13, 0.87, 3.9, 5.5, 6.6], "r²SCAN+rVV10": [0.09, 0.89, 3.7, 5.3, 6.4], "optB88-vdW": [0.23, 0.9, 3.6, 5.2, 6.4], "RPBE": [0.11, 0.88, 3.8, 5.4, 6.5], "bonds_at_the_saddle": "Rh–O 2.37 Å", "log10_prefactor": 13.1}, {"step": "Rh(hfac)(CO)2* → Rh(CF3C(O)CC(CF3)O)(CO)2* + H*", "rev-vdW-DF2": [0.29, 1.36, 0.4, 2.7, 4.3], "r²SCAN+rVV10": [0.29, 1.48, -0.8, 1.7, 3.5], "optB88-vdW": [0.41, 1.49, -0.9, 1.6, 3.4], "RPBE": [0.26, 1.28, 1.3, 3.4, 5.0], "bonds_at_the_saddle": "C–H 1.58 Å", "log10_prefactor": 14.7}, {"step": "Rh(hfac)(CO)2* → Rh(hfac)(CO)2(g)", "rev-vdW-DF2": [3.38, 3.38, -16.6, -10.3, -5.9], "r²SCAN+rVV10": [4.25, 4.25, -25.9, -17.9, -12.4], "optB88-vdW": [3.41, 3.41, -16.9, -10.5, -6.1], "RPBE": [0.41, 0.41, 13.0, 13.1, 13.1], "log10_prefactor": 19.5}], "N2H4*": [{"step": "hfac* + N2H4* → Hhfac* + NH2NH*", "rev-vdW-DF2": [-0.34, 0.0, 13.0, 12.8, 12.6], "r²SCAN+rVV10": [-0.36, 0.0, 13.0, 12.7, 12.5], "optB88-vdW": [-0.29, 0.0, 13.0, 12.9, 12.7], "RPBE": [-0.27, 0.0, 12.0, 11.8, 11.8], "bonds_at_the_saddle": "N–H 1.84 Å, O–H 1.02 Å", "log10_prefactor": 12.8}, {"step": "N2H4* → 2 NH2*", "values": "as above"}, {"step": "N2H4* → NH2NH* + H*", "values": "as above"}, {"step": "N2H4* → N2H4(g)", "rev-vdW-DF2": [1.56, 1.56, 1.1, 3.8, 5.7], "r²SCAN+rVV10": [1.76, 1.76, -1.0, 2.1, 4.2], "optB88-vdW": [1.52, 1.52, 1.6, 4.2, 6.0], "RPBE": [0.6, 0.6, 11.4, 12.3, 12.9], "log10_prefactor": 17.6}], "CO*": [{"step": "CO* → CO(g)", "values": "as above"}, {"step": "CO* → C* + O*", "rev-vdW-DF2": [0.96, 2.8, -16.9, -11.8, -8.2], "r²SCAN+rVV10": [0.79, 2.83, -17.2, -12.1, -8.4], "optB88-vdW": [1.0, 2.84, -17.4, -12.2, -8.5], "RPBE": [1.24, 3.04, -19.5, -13.9, -10.0], "bonds_at_the_saddle": "C–O 1.86 Å", "log10_prefactor": 12.8}], "hfac*": [{"step": "hfac* + N2H4* → Hhfac* + NH2NH*", "values": "as above"}, {"step": "hfac* → CHC(CF3)O* + CF3CO*", "values": "as above"}, {"step": "hfac* → CF3C(O)CC(CF3)O* + H*", "rev-vdW-DF2": [0.19, 0.84, 6.0, 7.4, 8.3], "r²SCAN+rVV10": [0.27, 0.91, 5.3, 6.8, 7.8], "optB88-vdW": [0.23, 0.94, 5.0, 6.5, 7.6], "RPBE": [-0.14, 0.83, 6.2, 7.5, 8.4], "bonds_at_the_saddle": "C–H 1.66 Å", "log10_prefactor": 14.8}]}, "the_precursor_alone": {"about": "One dose and purge of the precursor on the clean face at 400 °C, in rev-vdW-DF2's simulation.", "gases_given_off_less_taken_up_per_nm2": {"CO(g)": 10, "Rh(hfac)(CO)2(g)": -3.1, "CF3CHO(g)": 2.0, "HF(g)": 0.38, "H2(g)": 0.37}, "left_on_each_nm2": {"CF*": 5.8, "F*": 2.0, "CF3*": 1.5}, "one_of_its_routes": "Rh(hfac)(CO)2(g) → Rh(s) + CF3CHO(g) + 1/2 CF3* + 3 CO(g) + 3/2 CF*", "steps": [{"step": "Rh(hfac)(CO)2(g) → Rh(hfac)(CO)2*", "values": "as above"}, {"step": "Rh(hfac)(CO)2* → Rh(hfac)(CO)* + CO*", "values": "as above"}, {"step": "Rh(hfac)(CO)* → Rh(CO)* + hfac*", "values": "as above"}, {"step": "hfac* → CF3C(O)CC(CF3)O* + H*", "values": "as above"}, {"step": "CF3C(O)CC(CF3)O* → CC(CF3)O* + CF3CO*", "rev-vdW-DF2": [-0.26, 0.64, 6.4, 7.5, 8.3], "r²SCAN+rVV10": [-0.39, 0.61, 6.8, 7.8, 8.5], "optB88-vdW": [-0.15, 0.74, 5.4, 6.7, 7.6], "RPBE": [-0.13, 0.85, 4.2, 5.6, 6.7], "bonds_at_the_saddle": "C–C 1.95 Å", "log10_prefactor": 13.1}, {"step": "CC(CF3)O* → CF3CO* + C*", "values": "as above"}, {"step": "CF3CO* + H* → CF3CHO*", "values": "as above"}, {"step": "CF3CHO* → CF3CHO(g)", "values": "as above"}, {"step": "CF3CO* → CF3* + CO*", "values": "as above"}, {"step": "CF3* → CF2* + F*", "times": "1/2", "values": "as above"}, {"step": "Rh(CO)* → Rh* + CO*", "values": "as above"}, {"step": "CF2* → CF* + F*", "times": "1/2", "values": "as above"}, {"step": "CO* → CO(g)", "times": "3", "values": "as above"}, {"step": "C* + F* → CF*", "values": "as above"}, {"step": "Rh* → Rh(s)", "values": "as above"}]}, "by_thermodynamics": {"about": "Each reactant's most favourable overall reaction by itself or with the film, whatever its rate, among the calculated solids and this network's gases, by rev-vdW-DF2's free energy at 300 °C.", "Rh(hfac)(CO)2": {"reaction": "Rh(hfac)(CO)2(g) → RhF3(s) + 4 C(s) + CHF3(g) + 2 CO2(g)", "electronic energy, and free energy at 200, 300 and 400 °C with each gas at 1 bar, in eV": {"rev-vdW-DF2": [-2.44, -3.49, -3.69, -3.89], "r²SCAN+rVV10": [-2.92, -3.97, -4.17, -4.37], "optB88-vdW": [-2.77, -3.82, -4.02, -4.22], "RPBE": [-1.55, -2.6, -2.8, -3.0]}, "agreement": "The functionals agree on the sign at 300 °C, where they differ by up to 1.37 eV, or 37% of its mean size."}, "N2H4": {"reaction": "N2H4(g) → 2 H2(g) + N2(g)", "electronic energy, and free energy at 200, 300 and 400 °C with each gas at 1 bar, in eV": {"rev-vdW-DF2": [-0.21, -1.88, -2.13, -2.38], "r²SCAN+rVV10": [-0.06, -1.73, -1.98, -2.23], "optB88-vdW": [-0.34, -2.0, -2.25, -2.51], "RPBE": [-0.4, -2.07, -2.32, -2.57]}, "agreement": "The functionals agree on the sign at 300 °C, where they differ by up to 0.34 eV, or 16% of its mean size."}}, "decomposition_in_the_gas": {"method": "Single points in Gaussian bases in our DFT code, on PBE0-D3(BJ) structures, for the single steps that a search with the learned potential OrbMol-v2 found likeliest. Saddles have transition-state theory's rates, and bonds that break without one a ceiling, from rejoining at every collision. The rates are for 10 Pa of the vapour in 100 Pa of N2, and are forward ones alone, so less is lost where the products rejoin. Surfaces, chains and routes of several steps aren't counted, and can be far faster. Against 5 measured rates of silanes' and aluminium alkyls' eliminations at high pressure, the rates were off by a mean factor of 18.1 in ωB97M-V, 19.8 in PBE0-D3(BJ) and 86.0 in r²SCAN-D4. As free-energy barriers, in ωB97M-V, 8 differences between them of over 0.2 eV (0.68 on average) were 29% off, and 100% had the right sign. So ωB97M-V missed our pass mark (tenfold, with differences under 50% off and 85% right in sign). No transition metal's rate was checked, nor the slowing at low pressure. These rates aren't in the simulation.", "Rh(hfac)(CO)2": {"fastest_at_400_°C": "Rh(hfac)(CO)2 → Rh(hfac)(CO) + CO", "log10 of a ceiling on the calculated channels' forward rate per second at 200, 300 and 400 °C": {"ωB97M-V": [-3.6, 0.2, 2.9], "PBE0-D3(BJ)": [-6.6, -2.2, 0.8], "r²SCAN-D4": [-8.3, -3.6, -0.4], "ωB97M(2)": [-6.4, -2.1, 1.0], "CCSD(T)": [-5.9, -1.6, 1.3]}}, "N2H4": {"fastest_at_400_°C": "N2H4 → 2 NH2", "doubts": ["The total lacks N2H4 → NHNH + H2, which has no rate but may be faster."], "log10 of a ceiling on the calculated channels' forward rate per second at 200, 300 and 400 °C": {"ωB97M-V": [-16.7, -11.6, -8.0], "PBE0-D3(BJ)": [-16.1, -11.1, -7.6], "r²SCAN-D4": [-13.5, -9.0, -5.9], "ωB97M(2)": [-16.8, -11.7, -8.1], "CCSD(T)": [-15.6, -10.7, -7.3]}}}}, "simulated_growth": {"about": "Simulated every 25 °C. Growth is the metal's atoms a nm² in the last cycle, and counts from 0.15. It's unlimited, as in chemical vapour deposition, if it's over 30 or if a dose of the precursor by itself still deposits over a quarter as much after 200 to 1,900 s of it, on the shared steps, which lack any traps or routes that this cycle's add. That deposit may then still be changing, by tenfold or more. What one reactant deposits otherwise is named at about that share, and etching is a net loss of the metal. Such rates assume an endless supply of gas. Self-limited growth needn't be saturated, since the cycle may clear the residues that stop a reactant by itself. A window is where growth is self-limited, the metal's share of the deposit is within 9 at.% of the film's, the precursor doesn't go on depositing with its residues, and no foreign solid is named. One is named only if it's favoured at the end of every dose (in unlimited growth, of the precursor's), among the elements and the incomplete set of compounds, nearly all binary, that were calculated. The face also has to hold over one atom a nm² of each of its foreign elements, even if only in whole ligands, so a solid may be favoured within a window too. Of several, the one that gains most for each of its atoms is named, though another may be more stable. Where the cycles swing, and no solid passes that test in all of them, one that passes it in over half of them is named. All four functionals put every checked deposition from a halide, a carbonyl or RuO4 too far uphill, by about half of its enthalpy's mean size, so a lack of growth, or etching, may be false even where they agree.", "doubt": "The precursor's carbon has no sink in the model's main runs, so any that stays shuts the face, and limits the growth by assumption. A lack of deposition by the precursor alone, or a window's upper end, is therefore no sign that it's stable. In the other limit, if its carbon can also become graphite with no barrier, which may be too easy, the precursor alone still stops up to 650 °C in rev-vdW-DF2. Other residues, or fragments that don't reach bare C, can still shut the face, so that is no sign of stability either. At 325 °C in RPBE the cycles don't settle, but swing, and their mean is given. Such swings need the model's uniform layer, and may not be real. Whether rev-vdW-DF2 has a window rests on which adsorbates are assumed to crowd each other.", "rev-vdW-DF2": {"outcomes": {"50 to 150 °C": "no growth of Rh, with solid C favoured", "175 °C": "self-limited growth, with solid C favoured", "200 °C": "no growth of Rh, with solid C favoured", "225 to 275 °C": "self-limited growth, with solid C favoured", "300 to 650 °C": "self-limited growth"}, "°C": [100, 150, 200, 250, 300, 350, 400], "Rh in a cycle": [0.0065, 0.026, 0.04, 1.1, 3.3, 3.3, 3.1], "Rh from the precursor alone, with no sink for its carbon": [0, 0, 0, 0, 0, 0, 0], "Rh from the precursor alone, if its residues can form solids, and its carbon graphite, with no barrier": [0, 0, 0, 0, 0, 0, 0], "still_changing_in_the_last_cycle": "125 to 175 °C", "earlier_cycles_that_did_grow_where_the_last_doesn't,_if_ten_or_more": {"150 °C": 21, "200 °C": 21}, "C left in broken ligands by its first dose": [6.3, 7.3, 10, 12, 7.9, 7.4, 7.3], "at_150_°C_where_the_cycles_give_no_growth": {"left_on_each_nm2": {"N*": 7.9, "CH*": 3.6, "CH3C*": 3.6, "CC(CF3)O*": 0.28}, "most_limiting_step": "None was confirmed. Making CF3CO* + H* → CF3CHO* ten times faster both ways raises the growth a few cycles later from 0.024 to 0.042, the most of 21 tried that pile up no residue, but that gain fades. Over the last 20 of 200 more cycles the mean growth is 0.0076 with that haste, and 0.0083 without. No other step was followed so long."}}, "r²SCAN+rVV10": {"outcomes": {"50 to 250 °C": "no growth of Rh, with solid C favoured", "275 to 300 °C": "self-limited growth, with solid C favoured", "325 to 650 °C": "self-limited growth"}, "°C": [100, 150, 200, 250, 300, 350, 400], "Rh in a cycle": [0, 0.046, 0.018, 0.05, 1.0, 2.5, 3.3], "Rh from the precursor alone, with no sink for its carbon": [0.015, 0.0063, 0, 0, 0, 0, 0], "Rh from the precursor alone, if its residues can form solids, and its carbon graphite, with no barrier": [0.026, 0.0074, 0, 0, 0, 0, 0], "still_changing_in_the_last_cycle": "175 °C", "earlier_cycles_that_did_grow_where_the_last_doesn't,_if_ten_or_more": {"175 °C": 39, "200 °C": 28, "225 °C": 20, "250 °C": 12}, "C left in broken ligands by its first dose": [6.9, 7.1, 8.1, 12, 12, 7.8, 7.6], "at_250_°C_where_the_cycles_give_no_growth": {"left_on_each_nm2": {"CF*": 10, "N*": 7.9, "CN*": 0.057}, "most_limiting_step": "CF* → C* + F*, in the dose and purge of N2H4. Its barrier on the bare face is 1.49 eV. Made ten times faster both ways, it raises the growth a few cycles later from 0.05 to 0.2, the most of 30 tried that pile up no residue. Over the last 20 of 200 more cycles the mean growth is 0.26 with that haste, and 0.05 without."}}, "optB88-vdW": {"outcomes": {"50 to 150 °C": "no growth of Rh, with solid C favoured", "175 °C": "self-limited growth, with solid C favoured", "200 °C": "no growth of Rh, with solid C favoured", "225 to 275 °C": "self-limited growth, with solid C favoured", "300 to 650 °C": "self-limited growth"}, "°C": [100, 150, 200, 250, 300, 350, 400], "Rh in a cycle": [0.0084, 0.017, 0.05, 1.4, 3.3, 3.1, 2.9], "Rh from the precursor alone, with no sink for its carbon": [0, 0, 0, 0, 0, 0, 0], "Rh from the precursor alone, if its residues can form solids, and its carbon graphite, with no barrier": [0.0059, 0, 0, 0, 0, 0, 0], "still_changing_in_the_last_cycle": "175 °C", "earlier_cycles_that_did_grow_where_the_last_doesn't,_if_ten_or_more": {"200 °C": 14}, "C left in broken ligands by its first dose": [6.5, 8.0, 11, 11, 7.4, 7.2, 7.1], "at_150_°C_where_the_cycles_give_no_growth": {"left_on_each_nm2": {"N*": 8.0, "CC(CF3)O*": 3.0, "CH3C*": 0.98, "CH*": 0.85}, "most_limiting_step": "None was confirmed. Making N2H4* → NH2NH* + H* ten times faster both ways raises the growth a few cycles later from 0.017 to 0.19, the most of 28 tried that pile up no residue, but that gain fades. Over the last 20 of 200 more cycles the mean growth is 0.012 with that haste, and 0.011 without. No other step was followed so long."}}, "RPBE": {"outcomes": {"50 to 150 °C": "no growth of Rh, with solid C favoured", "175 to 225 °C": "no growth of Rh", "250 to 275 °C": "no growth of Rh, with solid C favoured", "300 °C": "no growth of Rh", "325 to 650 °C": "self-limited growth"}, "°C": [100, 150, 200, 250, 300, 350, 400], "Rh in a cycle": [0, 0.0086, 0, 0.011, 0.1, 0.5, 0.46], "Rh from the precursor alone, with no sink for its carbon": [0, 0, 0, 0, 0, 0, 0], "Rh from the precursor alone, if its residues can form solids, and its carbon graphite, with no barrier": [0, 0, 0, 0, 0, 0, 0], "where_the_layer_swings_from_cycle_to_cycle_so_that_the_last_ones'_mean_is_given": "325 °C", "C left in broken ligands by its first dose": [0.51, 0.56, 0.65, 1.6, 1.7, 1.5, 1.4], "at_300_°C_where_the_cycles_give_no_growth": {"left_on_each_nm2": {"N*": 5.7, "CF*": 0.75, "CN*": 0.72}, "most_limiting_step": "2 N* → N2*, in the dose and purge of N2H4. Its barrier on the bare face is 2.45 eV. Made ten times faster both ways, it raises the growth a few cycles later from 0.1 to 0.3, the most of 23 tried that pile up no residue. Over the last 20 of 200 more cycles the mean growth is 0.3 with that haste, and 0.1 without."}}, "rev-vdW-DF2, if every adsorbate crowds every other": {"50 to 200 °C": "no growth of Rh, with solid C favoured", "225 to 250 °C": "no growth of Rh", "275 to 400 °C": "no growth of Rh, with solid C favoured", "425 °C": "no growth of Rh", "450 to 650 °C": "self-limited growth"}}, "one_simulated_cycle": {"about": "Cycle 3 of rev-vdW-DF2's simulation at 350 °C, on each nm². Only the largest amounts are given.", "doses": [{"dose": "Rh(hfac)(CO)2", "gases_given_off_less_taken_up": {"CO(g)": 11, "Rh(hfac)(CO)2(g)": -3.3, "CF3CHO(g)": 2.6, "H2(g)": 0.3, "N2(g)": 0.17, "HF(g)": 0.17}, "left_after_its_purge": {"CF*": 6.0, "N*": 5.6, "F*": 1.8, "CF3*": 1.4}}, {"dose": "N2H4", "gases_given_off_less_taken_up": {"H2(g)": 1000, "N2H4(g)": -600, "N2(g)": 410, "NHNH(g)": 190, "HF(g)": 12, "HCN(g)": 7.5, "NH3(g)": 0.24}, "left_after_its_purge": {"N*": 5.9}}]}, "simulated_window_up_to_400_°C": {"rev-vdW-DF2": "300 to 400 °C", "r²SCAN+rVV10": "325 to 400 °C", "optB88-vdW": "300 to 400 °C", "RPBE": "325 to 400 °C", "agreement": "All have one, and share 325 to 400 °C.", "rev-vdW-DF2, if every adsorbate crowds every other": "none", "what the precursor's own deposition leaves of each window if its carbon can also become graphite with no barrier": {"rev-vdW-DF2": "300 to 400 °C", "r²SCAN+rVV10": "325 to 400 °C", "optB88-vdW": "300 to 400 °C", "RPBE": "325 to 400 °C"}, "caveat": "Within rev-vdW-DF2's window, a long dose of the precursor by itself favours solid RhF3. It might go on decomposing on that solid, which the model can't show, so a real window may end far lower.", "solids_within_a_cycle": "At 350 °C rev-vdW-DF2 favours solid RhF3 after Rh(hfac)(CO)2, by 0.03 eV an atom. The model keeps such atoms on top, for another dose to remove, so a real film may be less pure, or that solid.", "self-limited growth, without the window's other conditions": {"rev-vdW-DF2": "175 and 225 to 400 °C", "r²SCAN+rVV10": "275 to 400 °C", "optB88-vdW": "175 and 225 to 400 °C", "RPBE": "325 to 400 °C"}}}